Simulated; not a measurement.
{"formula": "SrIn2As2", "space_group": "P6_3/mmc", "property": "relaxed structure and ground state", "method": {"name": "r²SCAN", "program": "VASP 6.6.1", "in_general": "The crystal is relaxed with density functional theory in VASP, a plane-wave PAW code, using r²SCAN, a meta-GGA functional, with spin. DFT starts from a learned potential's guess (PET-MAD or PET-OMat) where that lies near the starting structure, and from the starting structure too where the guess goes far. A few collinear magnetic orders are tried wherever a moment survives, and the relaxation keeps the starting symmetry unless such an order lowers it. All this is at 0 K, for perfectly ordered crystals, without zero-point energy, spin–orbit coupling, a Hubbard U or long-range dispersion forces. VASP gives the energies, forces and stresses, and our own optimiser moves the atoms and the cell, with the stress corrected for the finite cutoff."}, "values": {"volume_Å3_per_atom": 28.51, "density_g_per_cm3": 5.44, "formation_energy_eV_per_atom": -0.807, "cohesive_energy_eV_per_atom": 3.27, "band_gap_eV": 0.0, "magnetic_order": "none"}, "structure": {"cell": {"a": 4.252, "c": 18.207}, "sites": [["Sr", "2a", 0, 0, 0], ["In", "4f", "1/3", "2/3", 0.1732], ["As", "4f", "1/3", "2/3", 0.6089]], "relaxed_in": "r²SCAN", "starting_structure": "a calculated one from the Materials Project", "before_relaxation": {"space_group": "P6_3/mmc", "cell": {"a": 4.259, "c": 18.205}, "sites": [["Sr", "2a", 0, 0, 0], ["In", "4f", "1/3", "2/3", 0.1731], ["As", "4f", "1/3", "2/3", 0.6088]]}}, "notes_on_the_results": {"notes": ["Relaxed SrIn₂As₂: space group P6_3/mmc, 10 atoms in the primitive cell, 28.51 Å³ per atom, 5.44 g/cm³", "Neighbours: Sr has 6 As at 3.16 Å [SrAs₆ octahedron, angles 85 to 95°]. In has 3 As at 2.72 Å and 1 In at 2.80 Å [InAs₃, with angles of 103°]. As has 3 In at 2.72 Å and 3 Sr at 3.16 Å. The shortest Sr–In distance is 4.00 Å.", "Formation energy: −0.807 eV per atom, from fcc Sr (space group Fm-3m, ferromagnetic in r²SCAN, unlike the real metal; the moments lower it by about 8 meV per atom), tetragonal In (space group I4/mmm) and black As (space group Cmce, not its usual form).", "Magnetism: no moments survive from a start with parallel spins.", "Band gap (r²SCAN): none, or under 0.05 eV, as the valence and conduction bands touch or nearly do. They are at most 0.02 eV apart, and the search goes no further. The density of states at the Fermi level, averaged over about 0.1 eV, is under 0.02 per eV per atom."]}, "run_times": {"this_calculation": ["VASP, r²SCAN single point, 2 runs (10 atoms): 2.7 min (25 k-points, spin-polarised, light settings) and 8.0 min (300 k-points) on 4 vCPUs.", "The learned potential PET-OMat, finite-difference Hessian to precondition DFT's relaxation (10 atoms): 10 s on 4 vCPUs (Intel Xeon).", "VASP, r²SCAN relaxation (10 atoms, 98 k-points, 4 steps): 5.8 min on 16 vCPUs (Intel Xeon).", "VASP, r²SCAN single point with band energies (10 atoms, 243 k-points, bands at 203 k-points): 18 min on 16 vCPUs (AMD EPYC).", "Together these used 7.1 vCPU-hours."]}}